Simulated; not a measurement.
{"title": "CF₄ breaking the Si–O back bond of (*O)₂SiF₂, on α-quartz SiO₂(0001) with 9.7 geminal silanols per nm²", "sort": "cleavage of a back bond", "process": "chemical etching, by neutral molecules or atoms in a vacuum, with no ions, light or solvent", "equation": "(*O)₂SiF₂ + CF₄(g) → (*O)SiF₃ + *OCF₃", "notation": "A star marks an atom that is bound to the rest of the solid, a dot a dangling bond, and (g) one molecule or atom in the gas.", "surface": "α-quartz SiO₂(0001) with 9.7 geminal silanols per nm². On the reacting Si atom, F and F took the place of OH and OH.", "molecules": ["CF₄, carbon tetrafluoride"], "series": [{"series": "A molecule breaks one of a surface atom's bonds (the proton's relay: none; the surface: α-quartz SiO₂(0001) with 9.7 geminal silanols per nm²; the site: 1; the bond: to *O (a back bond); the atom's end groups: F₂; the atom's bonds to the solid: 2)", "what_changes": "the etchant", "here": "CF₄"}, {"series": "A molecule breaks one of a surface atom's bonds (the etchant: CF₄; the proton's relay: none; the atom's end groups: F₂; the atom's bonds to the solid: 2; the kind of bond: one to the solid)", "what_changes": "the surface and its site", "here": "α-quartz SiO₂(0001) with 9.7 geminal silanols per nm²; site 1; (*O)₂SiF₂; bond to *O (a back bond)"}, {"series": "A molecule breaks one of a surface atom's bonds (the etchant: CF₄; the proton's relay: none; the surface: α-quartz SiO₂(0001) with 9.7 geminal silanols per nm²; the site: 1; the atom's end groups at first: F₂; the kind of bond: one to the solid; the earlier steps' gas: HF)", "what_changes": "the number of earlier steps on that atom", "here": "0, (*O)₂SiF₂, bond to *O (a back bond)"}], "method": {"slab": "The slab was cut from the bulk crystal, with five planes of Si. Its lowest layers are held at the bulk's places, and their cut bonds are capped with OH. Its top was annealed with the learned potential PET-MAD-S 1.6, and r²SCAN+rVV10 then chose among several forms. For this record DFT relaxed all but the 56 held atoms of the slab's 145 (Si₃₅H₂₆O₈₂F₂), in a periodic cell of 12.88 by 12.88 Å at 120° (1.44 nm²) that is 25 Å high. The cell's sides and the held atoms' places were set beforehand, with our DFT code, another plane-wave PAW code.", "dft": "Plane-wave PAW DFT in VASP 6.6.1, with a cutoff of 500 eV, the Γ point alone, Gaussian smearing of 0.01 eV and a dipole correction. Each gas is one molecule in a box, at the same cutoff. The PAW datasets are VASP's C_GW_new, F_GW_new, H_GW, O_GW_new and Si, whose projectors are applied in real space on slabs. Structures were converged on r²SCAN+rVV10's own forces, to 0.03 eV/Å unless a doubt says otherwise, by our optimiser, in which a learned potential only chooses the next point. Each energy is then a single point from a fresh start, with its total moment held at a whole number. Where a closed shell on a slab had orbitals that polarise easily, or a narrow gap, a start with opposed moments was tried too, and a triplet if that won, if the gap was narrow or, in r²SCAN+rVV10, if one atom had filled and empty levels close together. A molecule with a small gap was tried at other total moments. Other methods began from r²SCAN+rVV10's moments, and on a slab kept an open shell's total. The lowest state is given, and that search can miss a lower one. The values in HSE06-D3(BJ), rev-vdW-DF2 and RPBE are such single points on r²SCAN+rVV10's structures, and not those methods' own minima or saddles. RPBE has no dispersion term, so can put a state that dispersion binds, as it does a large adsorbed molecule, far too high. Short launches in RPBE start each run, seed its spins, and print the charges of r²SCAN+rVV10's orbitals, which they then hold still. Their energies and forces, of which VASP can warn, aren't used. HSE06's exact exchange is on VASP's coarser grid (PRECFOCK = Fast), which by an estimate puts about 1% of such cases off by 0.02 to 0.05 eV, or over 10% of a small value.", "search": "Paths were searched with the potential PET-MAD (PET-MAD-S 1.6, learned from r²SCAN without spin), with D3(BJ) added. From 2 choices of reacting atoms it relaxed 170 poses with the bonds half made, tried to climb from 22 of them to saddles, and drove the bonds from 16 other starts, and found 3 paths, repeats included. 2 of the lowest paths were then tried in DFT. The record gives one that runs downhill from the gas if there is one, and otherwise the lowest, preferring those without side reactions. Each saddle has a negative curvature in DFT, and was followed down on both sides. A lower path, or another reaction altogether, may exist. Any barrier between the gas and the path's start wasn't searched for in DFT. Beside those counts, a second search from 33 new starts, with another learned potential, offered DFT no further path. The lowest product was also sought by a second search, from new starts.", "clusters": "A value “on a cluster” is the slab's in HSE06-D3(BJ), plus the named method's less HSE06-D3(BJ)'s on CH4F6O2Si2, which is cut from each structure around the reacting atoms, with H on its 4 cut bonds. A gas is its own cluster. Those runs are PySCF's, all-electron and scalar-relativistic (X2C), with density fitting and no counterpoise correction. The functionals are in x2c-TZVPPall with added diffuse functions, and the VV10 and rVV10 terms are evaluated on densities that were converged without them. CCSD(T) is on restricted Hartree–Fock orbitals in x2c-TZVPPall, with a frozen core, and without the empty natural orbitals that MP2 and HSE06 hardly fill. MP2 adds those orbitals and the step to x2c-QZVPPall with diffuse functions, without extrapolating. Whatever the cluster leaves out, such as most of a molecule's binding by dispersion, stays the hybrid's. As a test of the cut, the change from r²SCAN+rVV10 to HSE06-D3(BJ) in the barrier differs by 0.15 eV between cluster and slab, or 4% of that value. In six steps of deposition, ωB97M-V's values on a cluster lay a mean 0.07 eV (6%) from its values on the whole slab in our DFT code, mostly binding more, and 0.19 eV (25%) for one adsorption.", "zero_point_terms": "They are harmonic, from the vibrations of 11 atoms at and around the reacting bonds, with all the others held. DFT's are from central differences of 0.03 Å, which soften the turning of an X–H, so that a free H₂'s or HF's reads up to about 200i cm⁻¹. "}, "known_errors": ["Where 17 saddles from the same search were set against experiments, mostly for small molecules on silicon and metals, r²SCAN+rVV10's energy from the gas was off by 0.38 eV on average (70% of their mean size), and too low in 16. Against seven measured activation energies of eliminations from silanes, halodisilanes and germanes in the gas, r²SCAN+rVV10 with zero-point terms was off by 0.18 eV on average (8%), and missed our mark on the changes between like reactions (0.28 eV off, or about 100% of their mean size). On those molecules ωB97M-V (7%) and CCSD(T) (5%) met our marks. The highest step of one atom's removal didn't predict the measured activation energies of eight whole etches of Si and SiO₂, and missed our mark. Three of those, all by halogens or their atoms, had a stage for which no path to a stable product was found, and the other five were off by 0.8 eV on average (about 80%). These checks, and any counts of repeated searches, are from calculations in our DFT code, another code. The quickest 26 of 28 steps that were searched afresh in both codes had the same sort of outcome, though in one a search found only a part of the path. Their r²SCAN+rVV10 barriers and other energies differed by a mean 0.018 eV (under 2%), and by at most 0.05 eV but for two reaction energies (0.13 and 0.28 eV), whose searches probably found different products. The other 2 weren't compared.", "In a random 44 steps with a whole barrier, a harder search from another seed moved that by a mean 0.04 eV (3%), and lowered no highest saddle by over 0.05 eV, but in two it found only a barrier 0.3 or 0.5 eV (5 or 48%) higher. Of eight with a partial or stray path, it lowered one by 1.05 eV (75% of those barriers' mean). Of 11 with no barrier, it gave a saddle in one. ", "Energies are electronic ones, extrapolated to no smearing, with no zero-point, thermal or entropy terms and no spin–orbit coupling. They hold for this slab and coverage, and the slab's size wasn't varied for this case."], "doubts": ["Some of these results are doubtful; see the notes after them."], "reacting_bonds": {"mechanism_searched": "The reacting Si atom gains F, and the O atom from which it parts gains CF₃.", "site_and_mechanism": "directly", "bonds_to_form": ["Si85–F147", "O78–C146"], "bonds_to_break": ["F147–C146", "Si85–O78"]}, "outcome": "One saddle was found on the path.", "values": [{"quantity": "barrier", "definition": "The energy of the saddle less that of the path's start.", "eV": {"r²SCAN+rVV10": 4.18, "CCSD(T) on a cluster": 4.72, "HSE06-D3(BJ)": 4.64, "rev-vdW-DF2": 4.17, "RPBE": 5.13, "ωB97M-V on a cluster": 4.55}, "agreement": "The slab's 3 methods with dispersion span 0.47 eV, or 11% of r²SCAN+rVV10's value.", "zero_point_term_to_add_eV": {"r²SCAN+rVV10": 0.0}}, {"quantity": "saddle's energy from the gas", "definition": "The energy of the saddle less that of the reactants apart. It's negative where the saddle lies below the gas's level.", "eV": {"r²SCAN+rVV10": 3.97, "CCSD(T) on a cluster": 4.59, "HSE06-D3(BJ)": 4.53, "rev-vdW-DF2": 4.03, "RPBE": 5.28, "ωB97M-V on a cluster": 4.42}, "agreement": "The slab's 3 methods with dispersion agree on the sign, and span 0.56 eV, or 14% of r²SCAN+rVV10's value. RPBE, without dispersion, has the same sign as r²SCAN+rVV10.", "zero_point_term_to_add_eV": {"r²SCAN+rVV10": 0.01}}, {"quantity": "reverse barrier", "definition": "The energy of the saddle less that of the path's end.", "eV": {"r²SCAN+rVV10": 2.32, "CCSD(T) on a cluster": 2.58, "HSE06-D3(BJ)": 2.42, "rev-vdW-DF2": 2.05, "RPBE": 1.9, "ωB97M-V on a cluster": 2.42}, "agreement": "The slab's 3 methods with dispersion span 0.37 eV, or 16% of r²SCAN+rVV10's value.", "zero_point_term_to_add_eV": {"r²SCAN+rVV10": -0.04}}, {"quantity": "largest rise", "definition": "Each method's own largest rise from one state to a later one, between the reactants and the products, among the states that it calculated. In r²SCAN+rVV10 it's from the path's start to the saddle.", "eV": {"r²SCAN+rVV10": 4.18, "CCSD(T) on a cluster": 4.72, "HSE06-D3(BJ)": 4.64, "rev-vdW-DF2": 4.17, "RPBE": 5.28, "ωB97M-V on a cluster": 4.55}, "agreement": "The slab's 3 methods with dispersion span 0.47 eV, or 11% of r²SCAN+rVV10's value.", "zero_point_term_to_add_eV": {"r²SCAN+rVV10": 0.0}}, {"quantity": "adsorption energy", "definition": "The energy of the path's start less that of the reactants apart. It's negative where the gas binds, before it reacts. Only places near the reacting sites were searched.", "eV": {"r²SCAN+rVV10": -0.21, "CCSD(T) on a cluster": -0.13, "HSE06-D3(BJ)": -0.11, "rev-vdW-DF2": -0.14, "RPBE": 0.16, "ωB97M-V on a cluster": -0.13}, "agreement": "The slab's 3 methods with dispersion agree on the sign, and span 0.10 eV, or 48% of r²SCAN+rVV10's value. RPBE, without dispersion, has the opposite sign to r²SCAN+rVV10.", "zero_point_term_to_add_eV": {"r²SCAN+rVV10": 0.01}}, {"quantity": "reaction energy", "definition": "The energy of the path's end less that of the reactants apart. It's negative where the step releases energy. The product is the minimum in which this path ends, and may not be the lowest.", "eV": {"r²SCAN+rVV10": 1.65, "CCSD(T) on a cluster": 2.01, "HSE06-D3(BJ)": 2.11, "rev-vdW-DF2": 1.99, "RPBE": 3.38, "ωB97M-V on a cluster": 2.0}, "agreement": "The slab's 3 methods with dispersion agree on the sign, and span 0.46 eV, or 28% of r²SCAN+rVV10's value. RPBE, without dispersion, has the same sign as r²SCAN+rVV10.", "zero_point_term_to_add_eV": {"r²SCAN+rVV10": 0.05}}, {"quantity": "reaction energy to the lowest product found", "definition": "The same equation's energy, to the lowest product of a separate search over sites and conformers, which a learned potential proposed and DFT relaxed. No path to that product was calculated. This case's series take this value. Its route or site: directly. In it O78 is bonded to C146 and Si66; Si85 is bonded to F145, F147, F144 and O77; C146 is bonded to O78, F149, F148 and F150; F147 is bonded to Si85.", "eV": {"r²SCAN+rVV10": 0.99, "HSE06-D3(BJ)": 1.47, "rev-vdW-DF2": 1.31, "RPBE": 2.61}, "agreement": "The slab's 3 methods with dispersion agree on the sign, and span 0.48 eV, or 48% of r²SCAN+rVV10's value. RPBE, without dispersion, has the same sign as r²SCAN+rVV10."}], "rate_constants": {"about": "log₁₀ of rates in s⁻¹ over one saddle at one site, by harmonic transition-state theory. Each takes its method's energies, and r²SCAN+rVV10's quantum vibrations of the atoms that the zero-point terms cover, with those under 50 cm⁻¹ raised to that. The spread is that of the methods with dispersion. It isn't the whole error, since tunnelling, other paths, anharmonic motion and the other atoms' entropy are left out. None is given where a barrier is too low for the theory, or from a molecule that the method binds by under 3kT. They haven't been checked against measurements, and aren't rates of growth or etching.", "tables": [{"of": "From the gas over the saddle. It's for a free site and an ideal gas at 1 Torr, and holds while adsorbed molecules mostly desorb again. None is given where they would mostly fill the site.", "rates": [{"celsius": 25, "log10_per_second": {"r²SCAN+rVV10": -67.1, "CCSD(T) on a cluster": -77.5, "HSE06-D3(BJ)": -76.6, "rev-vdW-DF2": -68.2, "RPBE": -89.3, "ωB97M-V on a cluster": -74.7}, "spread_in_decades": 10.4}, {"celsius": 250, "log10_per_second": {"r²SCAN+rVV10": -37.9, "CCSD(T) on a cluster": -43.8, "HSE06-D3(BJ)": -43.3, "rev-vdW-DF2": -38.5, "RPBE": -50.5, "ωB97M-V on a cluster": -42.2}, "spread_in_decades": 5.9}, {"celsius": 600, "log10_per_second": {"r²SCAN+rVV10": -22.2, "CCSD(T) on a cluster": -25.7, "HSE06-D3(BJ)": -25.4, "rev-vdW-DF2": -22.5, "RPBE": -29.7, "ωB97M-V on a cluster": -24.8}, "spread_in_decades": 3.5}]}, {"of": "From the path's start over the saddle. The molecule can desorb instead, so this doesn't rank gases by how readily they react.", "rates": [{"celsius": 25, "log10_per_second": {"r²SCAN+rVV10": -60.2, "CCSD(T) on a cluster": -69.1, "HSE06-D3(BJ)": -67.9, "rev-vdW-DF2": -59.9, "RPBE": null, "ωB97M-V on a cluster": -66.4}, "spread_in_decades": 9.2}, {"celsius": 250, "log10_per_second": {"r²SCAN+rVV10": -29.9, "CCSD(T) on a cluster": null, "HSE06-D3(BJ)": null, "rev-vdW-DF2": null, "RPBE": null, "ωB97M-V on a cluster": null}}]}, {"of": "Backwards from the path's end over the saddle.", "rates": [{"celsius": 25, "log10_per_second": {"r²SCAN+rVV10": -26.1, "CCSD(T) on a cluster": -30.5, "HSE06-D3(BJ)": -27.8, "rev-vdW-DF2": -21.5, "RPBE": -19.0, "ωB97M-V on a cluster": -27.8}, "spread_in_decades": 9.0}, {"celsius": 250, "log10_per_second": {"r²SCAN+rVV10": -9.3, "CCSD(T) on a cluster": -11.8, "HSE06-D3(BJ)": -10.3, "rev-vdW-DF2": -6.7, "RPBE": -5.3, "ωB97M-V on a cluster": -10.3}, "spread_in_decades": 5.1}, {"celsius": 600, "log10_per_second": {"r²SCAN+rVV10": -0.4, "CCSD(T) on a cluster": -1.9, "HSE06-D3(BJ)": -1.0, "rev-vdW-DF2": 1.2, "RPBE": 2.0, "ωB97M-V on a cluster": -1.0}, "spread_in_decades": 3.1}]}]}, "states": {"about": "All of these are r²SCAN+rVV10's, unless a key names another method. An atom's number is its place in the cell, and a bonded neighbour is any atom within about 1.3 times the sum of the covalent radii, which at a saddle can be a mere contact. Energies count from the surface before the step, with any arriving gas far away. An imaginary wavenumber is from DFT's curvature along a direction that the optimiser's model gave, so its size is roughly a lower limit. Stiff vibrations are the harmonic ones above 1300 cm⁻¹, of the atoms around the reacting bonds alone. A slab's gap and edges are those of the whole thin slab at its k-points, surface states and underside included, so they aren't the material's own. Where a molecule has no bound empty level, its LUMO is a state of its box. The dipole is the whole cell's, and is positive where its positive end is on top. Bader's charges are from VASP's smooth valence density, in basins that critic2 found, and in tests lay up to 0.23 e from those of our DFT code (about 6% of Si's, and 10% of H's). ", "in_order": [{"state": "the surface before the step", "is": "a minimum", "lengths_Å": {"Si85–O78": 1.6}, "bonded_neighbours_Å": {"O78": "Si85 1.60, Si66 1.63", "Si85": "F145 1.58, F144 1.58, O77 1.60, O78 1.60"}, "bader_charges_e": {"O78": -1.63, "Si85": 3.27}, "gap_eV": {"r²SCAN+rVV10": 6.22, "HSE06-D3(BJ)": 7.41}, "band_edges_from_the_vacuum_eV": {"r²SCAN+rVV10": {"highest_filled": -8.17, "lowest_empty": -1.95}, "HSE06-D3(BJ)": {"highest_filled": -9.11, "lowest_empty": -1.7}}, "dipole_e_Å": -0.09, "angles_deg": {"Si85–O78–Si66": 138}}, {"state": "the arriving gas", "is": "a molecule of CF₄", "lengths_Å": {"F147–C146": 1.32}, "bonded_neighbours_Å": {"C146": "F149 1.32, F150 1.32, F147 1.32, F148 1.32", "F147": "C146 1.32"}, "bader_charges_e": {"C146": 2.64, "F147": -0.66}, "homo_lumo_gap_eV": {"r²SCAN+rVV10": 10.78, "HSE06-D3(BJ)": 11.86}}, {"state": "the path's start", "is": "a minimum", "energy_eV": -0.21, "lengths_Å": {"Si85–F147": 3.32, "O78–C146": 4.17, "F147–C146": 1.33, "Si85–O78": 1.6}, "bonded_neighbours_Å": {"O78": "Si85 1.60, Si66 1.63", "Si85": "F145 1.58, F144 1.58, O77 1.60, O78 1.60", "C146": "F150 1.32, F148 1.32, F149 1.33, F147 1.33", "F147": "C146 1.33"}, "bader_charges_e": {"O78": -1.62, "Si85": 3.27, "C146": 2.63, "F147": -0.66, "sum over the atoms from the gas": -0.01}, "gap_eV": {"r²SCAN+rVV10": 6.24, "HSE06-D3(BJ)": 7.43}, "dipole_e_Å": 0.0}, {"state": "the saddle", "is": "a saddle", "energy_eV": 3.97, "lengths_Å": {"Si85–F147": 1.71, "O78–C146": 2.33, "F147–C146": 2.62, "Si85–O78": 1.75}, "angles_deg": {"C146–F147–Si85": 90, "O78–Si85–F147": 84, "F147–C146–O78": 55, "Si85–O78–C146": 99}, "stiff_vibrations_per_cm": [1565, 1588], "bonded_neighbours_Å": {"O78": "Si66 1.68, Si85 1.75", "Si85": "F144 1.60, F145 1.62, F147 1.71, O77 1.70, O78 1.75", "C146": "F150 1.25, F149 1.25, F148 1.25", "F147": "Si85 1.71"}, "bader_charges_e": {"O78": -1.51, "Si85": 3.28, "C146": 2.6, "F147": -0.85, "sum over the atoms from the gas": -0.1}, "gap_eV": {"r²SCAN+rVV10": 2.06, "HSE06-D3(BJ)": 3.34}, "dipole_e_Å": 0.32}, {"state": "the path's end", "is": "a minimum", "energy_eV": 1.65, "lengths_Å": {"Si85–F147": 1.58, "O78–C146": 1.32, "F147–C146": 2.69, "Si85–O78": 3.16}, "bonded_neighbours_Å": {"O78": "C146 1.32, Si66 1.67", "Si85": "F144 1.56, F145 1.57, F147 1.58, O77 1.62", "C146": "O78 1.32, F149 1.34, F150 1.35, F148 1.35", "F147": "Si85 1.58"}, "bader_charges_e": {"O78": -1.4, "Si85": 3.27, "C146": 2.54, "F147": -0.84, "sum over the atoms from the gas": -0.31}, "gap_eV": {"r²SCAN+rVV10": 6.2, "HSE06-D3(BJ)": 7.39}, "dipole_e_Å": -0.17}]}, "structures": {"about": "Positions in Å of the reacting groups and the atoms that hold them, with the vacuum along +z. The minima and saddles are r²SCAN+rVV10's. The slab is periodic in its plane, so two bonded atoms may be printed a cell apart.", "the path's start": "Si66 4.18 1.00 12.46; O77 1.46 -0.99 13.04; O78 3.78 0.07 13.74; Si85 2.50 -0.76 14.23; F144 1.81 0.03 15.42; F145 3.02 -2.11 14.85; C146 3.96 0.34 17.89; F147 4.08 -0.77 17.15; F148 5.04 0.48 18.63; F149 3.84 1.38 17.08; F150 2.89 0.24 18.65", "the saddle": "Si66 4.07 0.90 12.66; O77 1.63 -0.92 12.94; O78 3.56 0.12 14.06; Si85 2.52 -1.25 14.35; F144 1.36 -0.88 15.38; F145 2.56 -2.83 14.01; C146 3.75 0.93 16.24; F147 3.63 -1.61 15.59; F148 4.73 0.28 16.68; F149 3.96 2.10 15.86; F150 2.62 0.64 16.67", "the path's end": "Si66 4.26 1.16 12.49; O77 1.51 -1.31 13.35; O78 3.90 0.28 13.87; Si85 2.01 -2.14 14.64; F144 1.13 -2.00 15.92; F145 2.05 -3.64 14.19; C146 3.53 0.77 15.05; F147 3.51 -1.92 15.09; F148 4.34 0.37 16.04; F149 3.54 2.11 15.08; F150 2.28 0.37 15.39"}, "notes_on_the_results": {"doubts": ["Another proposed path, which might be lower, came to nothing in DFT. It reacted in another way first."]}, "run_times": ["search for the lowest product with the learned potential PET-MAD and D3(BJ) (150 atoms): 793 s on 16 vCPUs (AMD EPYC).", "search for the step's paths with the learned potential PET-MAD and D3(BJ) (150 atoms): 14,356 s on 16 vCPUs (AMD EPYC).", "starts for a second search with the learned potential PET-MAD and D3(BJ) (150 atoms): 740 s on 8 vCPUs (AMD EPYC).", "searches for saddles and their ends with a learned potential, and not DFT (150 atoms): 227 s on one shared H100.", "first guesses at the step's saddles with the learned potential PET-MAD and D3(BJ) (150 atoms): 734 s on 16 vCPUs (AMD EPYC).", "relaxations with a learned potential, and not DFT (150 atoms): 45 s on one shared H100.", "checks of the proposed structures with the learned potential PET-MAD and D3(BJ) (150 atoms): 31 s on 8 vCPUs (Intel Xeon).", "single points of a molecule or a capped cluster in HSE06-D3(BJ), ωB97M-V, r²SCAN+rVV10, in a triple-zeta basis, in PySCF, 2 runs (5 to 10 atoms): 41 to 66 s each on 8 vCPUs (AMD EPYC).", "CCSD(T) of a molecule or a capped cluster in a triple-zeta basis, with MP2 in a quadruple-zeta one, in PySCF, 2 runs (5 to 10 atoms): 42 to 108 s each on 8 vCPUs (AMD EPYC).", "single points of a molecule or a capped cluster in HSE06-D3(BJ), ωB97M-V, r²SCAN+rVV10, in a triple-zeta basis, in PySCF, 3 runs (15 atoms): 87 to 116 s each on 16 vCPUs (AMD EPYC, Intel Xeon).", "CCSD(T) of a molecule or a capped cluster in a triple-zeta basis, with MP2 in a quadruple-zeta one, in PySCF, 3 runs (15 atoms): 1,474 to 2,095 s each on 16 vCPUs (AMD EPYC, Intel Xeon)."]}